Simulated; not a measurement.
{"formula": "Zr5Te4", "space_group": "I4/m", "property": "core-level shift in X-ray photoemission", "of": {"line": "Zr 3d", "reference": "zirconium, in space group 194"}, "method": {"name": "r²SCAN without spin–orbit coupling, with a core electron lifted to the Fermi level on one atom in a supercell of 27 atoms, and the valence electrons relaxed (ΔSCF). Our own script subtracts the reference crystal's result", "program": "VASP 6.6.1", "known_error": "In our tests on 43 lines of metals it missed the measured shifts by 0.3 eV on average, and Pd's and Pt's in intermetallics were about 0.6 too high."}, "notes": ["The sites of Zr are numbered as the structure lists them, and a value without a site is the mean over its atoms.", "A positive shift is a higher binding energy than the reference's. The initial-state part is from the level's depth in the ground state, and the screening part is positive where the hole is screened less well than in the reference. Satellites, vibrations and surfaces are left out.", "The level's depth is from the crystal's own cell, and the screening part from two runs of the supercell with the same settings, with the hole and without. There the hole's atom is a species of its own, and the others may have softer PAW files.", "The reference was calculated at its measured structure."], "values": {"binding_energy_from_the_fermi_level_eV": 178.91, "binding_energy_shift_eV": 0.11, "initial_state_part_eV": 0.2, "screening_part_eV": -0.09, "binding_energy_from_the_fermi_level_by_site_eV": {"Zr1": 178.47, "Zr2": 179.02}, "binding_energy_shift_by_site_eV": {"Zr1": -0.33, "Zr2": 0.22}, "initial_state_part_by_site_eV": {"Zr1": -0.35, "Zr2": 0.34}, "screening_part_by_site_eV": {"Zr1": 0.02, "Zr2": -0.12}, "counted_from": "the Fermi level", "reference_counted_from": "the Fermi level"}, "structure": {"cell": {"a": 10.862, "c": 3.882}, "sites": [["Zr", "2a", 0, 0, 0], ["Zr", "8h", 0.3091, 0.3691, 0], ["Te", "8h", 0.0529, 0.2794, 0]], "relaxed_in": "r²SCAN", "starting_structure": "a measured one from the Crystallography Open Database"}, "ground_state": {"method": "r²SCAN", "program": "our DFT code", "energy_above_hull_meV_per_atom": 0, "magnetic_order": "none"}, "run_times": {"this_property": ["VASP, r²SCAN ground state with its core levels, 2 runs: 45 s (2 atoms, 5,733 k-points) and 1.8 min (9 atoms, 375 k-points) on 16 vCPUs (AMD EPYC).", "VASP, r²SCAN ΔSCF core-level binding energy from a ground state and a core-hole run, 3 runs: from 5.2 min (27 atoms, 32 k-points) to 9.2 min (36 atoms, 48 k-points) on 16 vCPUs (AMD EPYC), summing to 20 min.", "Together these used 6.1 vCPU-hours.", "Its runs, timed or not, include those on its reference."]}}